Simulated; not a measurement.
{"formula": "Mn2Fe2Ru", "space_group": "C2/m", "property": "Bader charges", "method": {"name": "r²SCAN, with Bader's analysis of the density", "program": "our DFT code", "known_error": "In our tests on over 100 crystals, our DFT code's and VASP's mean charges of an element differed by 0.01 e in the median, and by about 0.3 e at most, in perchlorates, where our DFT code's match a calculation with all the electrons."}, "notes": ["Sites are numbered by element in the order of the structure's list, and are given only where an element's atoms differ by 0.05 e or more.", "A Bader charge is not an oxidation state: in a salt it's usually smaller, and in an alloy it also counts how the atoms share the space.", "Our own script averages the atoms' charges, and gives any maximum of the density on a bond between two like atoms of a non-metal or metalloid to those atoms.", "Electrons between the atoms, as in an electride, count as an atom's unless the density has a maximum there.", "The remaining notes are on the crystal's structure and ground state.", "r²SCAN puts the magnetic metals Cr, Fe and Co too low in energy beside many of their compounds, so one that has been made can seem unstable, most of all where that element is among its competing phases.", "r²SCAN can give a metal moments that are too large, or that the real one lacks, and can choose the wrong order.", "r²SCAN's large moments on Mn made several metals' volumes over 5% too large in our tests."], "caution": "The crystal's structure or ground state is in some doubt; see the notes after the results.", "structure": {"cell": {"a": 14.704, "b": 3.061, "c": 5.826, "beta": 101.09}, "sites": [["Mn", "4i", -0.0045, 0, 0.2527], ["Mn", "4i", 0.2006, 0, 0.8498], ["Fe", "4i", 0.1998, 0, 0.3648], ["Fe", "4i", 0.3945, 0, 0.4622], ["Ru", "4i", 0.397, 0, 0.9393]], "relaxed_in": "r²SCAN", "starting_structure": "a calculated one from the Alexandria database"}, "values": {"mean_charges_e": {"Mn": 0.43, "Fe": -0.03, "Ru": -0.8}, "charges_of_unlike_sites_e": {"Mn1": 0.48, "Mn2": 0.38, "Fe1": 0.07, "Fe2": -0.12}, "mean_basin_volumes_Å3": {"Mn": 11.4, "Fe": 12.2, "Ru": 17.1}}, "ground_state": {"method": "r²SCAN", "program": "our DFT code", "energy_above_hull_meV_per_atom": 89, "magnetic_order": "antiferromagnetic"}, "notes_on_the_results": {"notes": ["The remaining notes are on the crystal's structure and ground state.", "The crystal's relaxation moved far from the starting structure."]}, "run_times": {"this_property": ["Our DFT code, r²SCAN single point with Bader charges (20 atoms, 400 k-points, spin-polarised): 2.0 min on 16 vCPUs (Intel Xeon)."]}}